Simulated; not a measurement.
{"formula": "SrCuGa4", "space_group": "Cmcm", "property": "orbital make-up of the electronic states", "method": {"name": "r²SCAN, with Löwdin's projections of the states", "program": "our DFT code", "known_error": "In our tests on 61 crystals, our DFT code and VASP agreed within 0.05 eV on a centre and 1 point on a share nine times in ten, but another choice of orbitals often changes a share by 10 to 60% of itself, and typically moves a centre by 0.1 eV, or by 0.3 for an early metal's d and 0.7 for a metal's p."}, "notes": ["Our DFT code projects the states on free atoms' orbitals, made orthogonal by Löwdin's method, and our own script averages over energy, so counts and shares are approximate.", "A shell's centre is the mean energy of the middle 80% of its filled states, over all its element's atoms, and its marks are the means around their 10% and 90% points. Its count includes its share of the bonds, so a formally empty shell has one too.", "Energies are from the Fermi level, and states are counted down to −12 eV, or −17 for Ga 4s and Ga 4p. A shell may have gaps between its marks, so its centre is a mean and needn't be a level. Weight in a distant band can pull a mark far out, and the centre too.", "Densities of states are of both spins, and are converged to about 5%, except beside narrow peaks and in dips. Those at the Fermi level are averaged over about 0.1 eV, so beside a steep edge they take in its tail.", "The rest of the states lies in shells that aren't named, such as most elements' outer s, or in no orbital, as between the atoms. Most metals' empty p shells aren't projected on, so their neighbours' counts and shares take in part of that weight.", "The empty d shell of Sr is projected on for the shares, and not for the counts.", "The d shell of Sr is wide enough to take in part of the neighbours' states, so its weight at the Fermi level can be too high."], "values": {"filled_shells": {"Cu 3d": {"electrons_per_atom": 9.7, "centre_eV": -3.8, "lower_mark_eV": -4.6, "upper_mark_eV": -2.9}, "Ga 4s": {"electrons_per_atom": 1.3, "centre_eV": -5.95, "lower_mark_eV": -9.3, "upper_mark_eV": -1.8}, "Ga 4p": {"electrons_per_atom": 2.2, "centre_eV": -3.18, "lower_mark_eV": -7.8, "upper_mark_eV": -0.7}}, "states_at_the_fermi_level_per_eV_per_atom": 0.27, "mean_states_per_eV_per_atom_in_ranges_from_the_fermi_level": {"−1.5 to 0 eV": 0.38, "−0.3 to 0 eV": 0.28, "0 to 0.3 eV": 0.29, "0 to 1.5 eV": 0.33}, "shares_at_the_fermi_level_percent": {"Ga 4p": 56, "Ga 4s": 18, "Sr 4d": 16, "Cu 3d": 5, "the rest": 5}, "states_at_the_fermi_level_per_eV_per_atom_of_its_element": {"Sr 4d": 0.27, "Cu 3d": 0.082, "Ga 4s": 0.073, "Ga 4p": 0.23}}, "structure": {"cell": {"a": 4.228, "b": 15.878, "c": 6.803}, "sites": [["Sr", "4c", 0, 0.3807, 0.25], ["Cu", "4c", 0, 0.7245, 0.25], ["Ga", "4a", 0, 0, 0], ["Ga", "4c", 0, 0.5722, 0.25], ["Ga", "8f", 0, 0.1854, 0.0572]], "relaxed_in": "r²SCAN", "starting_structure": "a calculated one from the Alexandria database"}, "ground_state": {"method": "r²SCAN", "program": "our DFT code", "energy_above_hull_meV_per_atom": 107, "magnetic_order": "none"}, "notes_on_the_results": {"notes": ["Within 1.5 eV of the Fermi level the density of states, per eV and atom and averaged over about 0.1 eV, is highest (0.52) at the lower end of that range. Within 1.5 eV of the Fermi level it is lowest (0.27) at the Fermi level."]}, "run_times": {"this_property": ["Our DFT code, r²SCAN single point with density of states, 2 runs (12 atoms, 405 k-points, 2,560-point k-mesh for the density of states): 47 to 82 s each on 16 vCPUs.", "Of these, the runs added for the analysis of the shells (methods run: r²SCAN) used 22 vCPU-minutes.", "Of these, the runs added for the analysis of the Fermi level (methods run: r²SCAN) used 13 vCPU-minutes.", "A calculation may also rest on runs that weren't added for it."]}}